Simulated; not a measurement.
{"material": "amorphous SiO₂/largely crystalline HfO₂ with an oxide layer of 75% Lu and 25% Ti", "family": "dipole layers between amorphous silica and largely crystalline hafnia", "design": {"dopant": "Lu", "codopant": "Ti", "share": 25}, "added_cations_1e14_per_cm2": {"Lu": 5.44, "Ti": 1.81}, "method": "Learned potentials made this structure. NEP89 quenched the two films, and PET-MAD relaxed them, and then, with every mass set to 25 u, melted the middle of the stack at 5000 K, held it at 3200 K for 4.5 ps, cooled it to 1400 K in 9 ps and then to 100 K, and relaxed it. r²SCAN at 500 eV (PAW, Γ point, dipole correction) then relaxed it for up to 12 steps, towards 0.12 eV/Å. Atoms tagged 0 stayed where the potentials put them, and those tagged 2 moved as one body. The undoped stacks' and crystalline oxides' values were calculated beforehand in the DFT code, with the same PAW files. A threshold shift is the vacuum step of a blank, which is the same stack with a layer of HfO₂, less this stack's.", "check_against_measurements": "This method missed its check: for six elements, differences between mean shifts were 0.32 V off, where 0.25 was allowed and predicting no change gives 0.44. That supports a large change's direction, and not its size. The other quantities are unchecked. No measured shift was compared for Lu. Measured with Ti alone, in other stacks: about +0.25 V for 1 nm of its oxide (Maeng et al., Applied Physics Letters 96, 082905, 2010).", "limits": "There is no silicon channel, gate metal or fixed charge, and the layer was put at the interface by hand. The potentials have no explicit long-range electrostatics. PET-MAD's energies favour large dipoles more than r²SCAN's do, so it probably exaggerates differences between layers. The slab's free faces can set its gap. The melt's height is fixed by an assumed volume for each oxide, which the added thickness mostly repeats.", "note": "This is one small glass. Its step scatters from glass to glass by 0.6 to 1.2 V, depending on the layer, so only the mean of many is a prediction. A state's shares are as the DFT code divides it among the atoms, and another division would give other shares.", "zero_of_the_shifts": "The blank only adds HfO₂ to HfO₂, which should shift nothing, yet its vacuum step lies 0.26 ± 0.05 V from that of the stack with no layer, for an unknown cause. So the zero of these shifts is unsure by about that much, and those from the blank were mostly more negative than the measured ones. This layer's mean shift is negative from the blank and positive from the stack with no layer, so the calculation doesn't show which way it moves a threshold.", "threshold_shift_of_all_cells_V": {"mean": -0.221, "standard_error": 0.071, "cells": 128, "mean_from_the_stack_with_no_layer": 0.044}, "r2SCAN": {"vacuum_step_hafnia_less_silica_eV": -1.109, "slab_gap_eV": 3.732, "highest_filled_state_shares": {"O": 0.86, "Si": 0.0, "Hf": 0.01, "Ti": 0.0, "Lu": 0.12}, "lowest_empty_state_shares": {"O": 0.22, "Si": 0.0, "Hf": 0.03, "Ti": 0.74, "Lu": 0.01}, "threshold_shift_V": -0.819, "largest_force_left_eV_per_angstrom": 0.058, "dopants": {"Lu": {"effective_coordination_number": 5.06, "oxygen_bond_angstrom": 2.193, "share_of_its_oxygens_on_Si": 0.33, "share_of_its_oxygens_on_Hf": 0.52}, "Ti": {"effective_coordination_number": 4.09, "oxygen_bond_angstrom": 1.841, "share_of_its_oxygens_on_Si": 0.25, "share_of_its_oxygens_on_Hf": 0.38}}, "Si_O_Si_bridges": 44, "oxygens_on_one_Si": 8, "O_O_bonds": 0}, "structure_from_the_learned_potentials": {"cell_angstrom": [10.5, 10.5, 29.0], "elements": "O O O O Si O O Si Si Si O O Si O O O O Si Si O O O O O Si Si O Si O O O O O Si Si Si O Si Si Si Si O O O O O O Si O O O O O O O O O O Si Si Si O O Si O O Si O O O Si O O O O O Hf O O Hf O O O O Hf O O O O O O O Hf O Hf O Hf O O Hf O O Hf Hf Hf Hf O Hf Hf O O Hf O O Hf O O O O O O Hf Hf O Hf O O O O O Hf Hf Hf O O Hf O Hf O O Hf O O O O O O Ti Lu Lu O Lu O O O Lu O O Ti Lu Lu O O O O", "tags": "101101000001100010010001011001010111111110001101100101011110111010010001211112222122122111112211122211121112211212122121211121121212222212211222111111111111111111111", "positions_angstrom": [[1.717, 6.651, 10.723], [8.428, 9.501, 7.423], [1.319, 2.357, 9.543], [9.436, 4.464, 12.75], [6.46, 1.243, 5.947], [8.476, 7.894, 12.334], [7.334, 5.438, 5.664], [0.918, 10.482, 6.461], [5.293, 10.36, 8.192], [8.407, 6.592, 6.122], [3.147, 2.494, 6.03], [8.951, 6.467, 14.575], [7.267, 8.092, 11.267], [2.041, 4.934, 6.0], [6.105, 4.55, 7.914], [6.341, 0.931, 7.539], [5.214, 10.48, 9.785], [0.314, 2.493, 8.274], [7.405, 8.448, 8.119], [1.929, 9.171, 9.943], [0.814, 1.424, 7.184], [8.409, 8.034, 5.292], [5.873, 8.886, 7.73], [4.574, 5.288, 10.073], [0.693, 5.272, 6.868], [6.251, 0.255, 10.987], [5.634, 1.389, 11.975], [3.574, 0.929, 6.075], [9.287, 2.164, 8.667], [5.596, 2.961, 9.847], [3.861, 0.274, 7.551], [6.425, 9.391, 11.848], [2.281, 0.068, 5.563], [0.48, 9.255, 9.218], [2.49, 8.065, 10.962], [10.172, 3.894, 11.448], [8.834, 9.05, 14.807], [0.544, 6.362, 9.63], [9.114, 1.295, 10.027], [8.233, 7.781, 13.962], [2.347, 10.304, 12.91], [7.872, 6.982, 7.614], [10.147, 10.115, 5.513], [5.003, 0.852, 5.277], [9.454, 2.448, 11.129], [10.252, 7.804, 9.507], [0.218, 3.897, 7.533], [5.04, 2.835, 11.392], [1.333, 0.131, 14.084], [9.927, 5.966, 6.097], [1.153, 6.205, 8.096], [6.382, 6.754, 11.299], [7.592, 0.254, 5.287], [4.061, 7.782, 10.721], [3.555, 4.084, 8.041], [7.653, 0.746, 10.376], [4.243, 6.276, 12.754], [3.479, 2.74, 11.02], [1.965, 2.291, 11.048], [6.264, 4.364, 6.282], [4.801, 6.392, 11.227], [10.094, 10.476, 9.858], [10.235, 5.051, 10.237], [4.898, 4.13, 8.954], [1.174, 3.448, 11.871], [6.743, 2.852, 5.832], [3.355, 4.049, 6.415], [1.972, 0.803, 11.678], [0.94, 9.397, 7.665], [4.732, 4.597, 5.727], [8.635, 9.6, 5.814], [7.591, 8.471, 9.733], [4.439, 9.625, 21.908], [0.443, 0.595, 16.711], [1.41, 7.813, 15.767], [5.787, 4.326, 19.769], [9.622, 4.444, 18.412], [7.208, 0.878, 23.667], [1.91, 9.623, 21.701], [0.668, 2.625, 23.29], [7.208, 7.881, 23.679], [0.498, 4.464, 19.948], [7.208, 4.374, 23.674], [4.764, 4.379, 23.716], [4.208, 0.942, 18.234], [4.764, 7.873, 23.719], [4.443, 2.627, 21.903], [7.94, 7.84, 20.042], [8.4, 0.934, 20.041], [3.76, 1.119, 16.281], [5.809, 3.44, 15.174], [3.284, 9.557, 18.101], [5.913, 2.626, 23.296], [9.686, 9.624, 21.91], [4.268, 4.515, 18.299], [3.025, 2.612, 18.196], [6.915, 2.628, 19.572], [4.766, 0.878, 23.719], [7.159, 6.134, 21.718], [5.911, 9.625, 23.299], [0.528, 5.765, 17.775], [3.218, 2.751, 14.214], [9.737, 1.073, 18.19], [0.663, 6.126, 23.292], [1.638, 2.711, 19.642], [1.913, 9.504, 19.645], [0.65, 0.792, 19.573], [3.325, 7.875, 22.187], [5.907, 6.126, 23.299], [3.054, 4.452, 19.95], [2.953, 6.386, 18.027], [8.572, 7.877, 22.201], [0.616, 8.051, 19.415], [7.158, 9.627, 21.714], [7.04, 6.034, 19.47], [4.442, 6.127, 21.9], [10.02, 4.379, 23.721], [8.318, 4.327, 20.063], [1.961, 7.878, 23.665], [6.088, 8.837, 18.108], [9.688, 6.129, 21.906], [1.87, 6.012, 16.266], [7.307, 9.681, 19.494], [3.136, 0.893, 20.045], [3.328, 4.376, 22.184], [5.445, 6.251, 18.143], [5.909, 0.794, 19.377], [1.914, 2.628, 21.701], [5.659, 2.831, 17.783], [1.961, 4.372, 23.659], [4.38, 7.907, 17.358], [3.33, 0.876, 22.185], [8.576, 4.378, 22.199], [10.021, 0.877, 23.719], [9.69, 2.629, 21.907], [0.666, 9.623, 23.291], [3.074, 7.853, 20.148], [8.578, 0.877, 22.196], [1.961, 0.873, 23.655], [5.358, 3.878, 12.516], [1.598, 6.315, 19.588], [1.912, 6.132, 21.706], [10.019, 7.874, 23.723], [7.163, 2.631, 21.712], [8.196, 5.754, 17.944], [0.768, 4.619, 15.159], [6.788, 1.036, 15.704], [7.007, 2.764, 16.265], [4.521, 8.141, 14.003], [4.276, 4.6, 14.244], [8.549, 3.656, 15.576], [4.808, 1.403, 14.489], [8.457, 10.01, 17.805], [4.96, 9.116, 15.854], [3.898, 10.252, 13.425], [7.065, 9.442, 16.146], [6.661, 7.89, 14.346], [3.881, 6.749, 15.536], [9.542, 4.755, 14.538], [0.326, 9.486, 15.428], [2.106, 2.473, 16.036], [0.387, 2.862, 17.935], [8.277, 2.643, 18.002], [3.258, 4.361, 16.397], [2.247, 8.687, 12.455]]}, "structure_after_r2SCAN": {"cell_angstrom": [10.5, 10.5, 29.0], "elements": "O O O O Si O O Si Si Si O O Si O O O O Si Si O O O O O Si Si O Si O O O O O Si Si Si O Si Si Si Si O O O O O O Si O O O O O O O O O O Si Si Si O O Si O O Si O O O Si O O O O O Hf O O Hf O O O O Hf O O O O O O O Hf O Hf O Hf O O Hf O O Hf Hf Hf Hf O Hf Hf O O Hf O O Hf O O O O O O Hf Hf O Hf O O O O O Hf Hf Hf O O Hf O Hf O O Hf O O O O O O Ti Lu Lu O Lu O O O Lu O O Ti Lu Lu O O O O", "tags": "101101000001100010010001011001010111111110001101100101011110111010010001211112222122122111112211122211121112211212122121211121121212222212211222111111111111111111111", "positions_angstrom": [[1.722, 6.672, 10.719], [8.428, 9.501, 7.423], [1.334, 2.404, 9.524], [9.395, 4.52, 12.692], [6.46, 1.243, 5.947], [8.481, 7.969, 12.299], [7.334, 5.438, 5.664], [0.918, 10.482, 6.461], [5.293, 10.36, 8.192], [8.407, 6.592, 6.122], [3.147, 2.494, 6.03], [8.983, 6.587, 14.534], [7.254, 8.133, 11.251], [2.041, 4.934, 6.0], [6.105, 4.55, 7.914], [6.341, 0.931, 7.539], [5.204, 10.512, 9.781], [0.314, 2.493, 8.274], [7.405, 8.448, 8.119], [1.917, 9.188, 9.927], [0.814, 1.424, 7.184], [8.409, 8.034, 5.292], [5.873, 8.886, 7.73], [4.579, 5.312, 10.04], [0.693, 5.272, 6.868], [6.233, 0.292, 10.987], [5.628, 1.434, 11.974], [3.574, 0.929, 6.075], [9.287, 2.164, 8.667], [5.598, 2.97, 9.844], [3.861, 0.274, 7.551], [6.383, 9.415, 11.84], [2.281, 0.068, 5.563], [0.468, 9.264, 9.214], [2.509, 8.082, 10.92], [10.154, 3.917, 11.418], [8.799, 9.179, 14.738], [0.548, 6.376, 9.624], [9.109, 1.302, 10.029], [8.225, 7.878, 13.924], [2.313, 10.354, 12.839], [7.872, 6.982, 7.614], [10.147, 10.115, 5.513], [5.003, 0.852, 5.277], [9.45, 2.46, 11.124], [10.246, 7.811, 9.5], [0.218, 3.897, 7.533], [5.045, 2.883, 11.389], [1.253, 0.166, 13.97], [9.927, 5.966, 6.097], [1.153, 6.205, 8.096], [6.388, 6.785, 11.264], [7.592, 0.254, 5.287], [4.073, 7.816, 10.616], [3.555, 4.084, 8.041], [7.65, 0.759, 10.396], [4.217, 6.365, 12.678], [3.481, 2.795, 11.028], [1.967, 2.343, 11.03], [6.264, 4.364, 6.282], [4.805, 6.439, 11.165], [10.084, 10.483, 9.852], [10.234, 5.067, 10.209], [4.898, 4.13, 8.954], [1.156, 3.482, 11.854], [6.743, 2.852, 5.832], [3.355, 4.049, 6.415], [1.95, 0.836, 11.599], [0.94, 9.397, 7.665], [4.732, 4.597, 5.727], [8.635, 9.6, 5.814], [7.596, 8.512, 9.724], [4.352, 9.851, 21.788], [0.423, 0.846, 16.604], [1.454, 8.034, 15.723], [5.717, 4.541, 19.645], [9.551, 4.669, 18.293], [7.121, 1.104, 23.548], [1.823, 9.849, 21.582], [0.581, 2.851, 23.17], [7.121, 8.107, 23.56], [0.413, 4.703, 19.838], [7.12, 4.6, 23.554], [4.678, 4.605, 23.596], [4.16, 1.159, 18.152], [4.677, 8.099, 23.599], [4.356, 2.853, 21.783], [7.882, 8.056, 19.924], [8.346, 1.158, 19.922], [3.704, 1.298, 16.209], [5.787, 3.622, 15.118], [3.247, 9.768, 17.997], [5.826, 2.852, 23.177], [9.599, 9.85, 21.791], [4.21, 4.731, 18.196], [2.959, 2.822, 18.098], [6.851, 2.841, 19.47], [4.679, 1.104, 23.599], [7.072, 6.36, 21.599], [5.824, 9.851, 23.18], [0.478, 5.963, 17.644], [3.195, 2.886, 14.13], [9.686, 1.296, 18.083], [0.576, 6.352, 23.173], [1.565, 2.952, 19.53], [1.86, 9.726, 19.524], [0.595, 1.008, 19.451], [3.238, 8.101, 22.068], [5.82, 6.352, 23.18], [2.977, 4.673, 19.833], [2.903, 6.579, 17.913], [8.485, 8.103, 22.081], [0.562, 8.286, 19.236], [7.07, 9.853, 21.595], [6.976, 6.256, 19.348], [4.355, 6.353, 21.78], [9.933, 4.605, 23.601], [8.243, 4.555, 19.942], [1.874, 8.105, 23.546], [6.024, 9.054, 18.011], [9.601, 6.355, 21.787], [1.841, 6.196, 16.153], [7.261, 9.899, 19.374], [3.078, 1.104, 19.933], [3.241, 4.603, 22.065], [5.375, 6.476, 18.045], [5.857, 0.999, 19.291], [1.828, 2.854, 21.582], [5.597, 3.002, 17.691], [1.874, 4.598, 23.539], [4.316, 8.121, 17.238], [3.243, 1.102, 22.065], [8.489, 4.604, 22.08], [9.934, 1.103, 23.599], [9.603, 2.855, 21.787], [0.579, 9.849, 23.172], [2.998, 8.068, 20.026], [8.491, 1.103, 22.077], [1.874, 1.099, 23.536], [5.371, 3.946, 12.488], [1.526, 6.543, 19.462], [1.825, 6.358, 21.586], [9.932, 8.1, 23.604], [7.076, 2.857, 21.593], [8.117, 5.966, 17.814], [0.768, 4.757, 15.06], [6.751, 1.202, 15.614], [6.977, 2.926, 16.189], [4.516, 8.269, 13.897], [4.243, 4.74, 14.191], [8.556, 3.782, 15.516], [4.773, 1.524, 14.435], [8.424, 10.215, 17.685], [4.934, 9.306, 15.72], [3.85, 10.382, 13.37], [7.031, 9.611, 16.053], [6.655, 7.951, 14.299], [3.852, 6.91, 15.428], [9.542, 4.864, 14.465], [0.271, 9.65, 15.422], [2.046, 2.652, 15.945], [0.308, 3.084, 17.842], [8.208, 2.852, 17.901], [3.22, 4.546, 16.287], [2.302, 8.723, 12.414]]}, "run_times": ["melt and quench of 2 cells with the learned potential PET-MAD, 64 runs (165 atoms): 2,186 to 5,502 s each on 4 vCPUs (AMD EPYC, Intel Xeon).", "r²SCAN relaxation, 128 runs (165 atoms): 105 to 862 s each on 16 vCPUs (AMD EPYC, Intel Xeon).", "HSE06 single point, 4 runs (165 atoms): 472 to 562 s each on 16 vCPUs (AMD EPYC)."]}